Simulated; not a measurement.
{"formula": "MgO", "crystal": "MgO", "space_group": "Fm-3m", "property": "how much a point defect lowers the lattice thermal conductivity", "of": {"defect": "Sb on Mg's site", "site": "4a (0, 0, 0)", "charge": 1, "unpaired_electrons": 0, "guest's_distance_from_that_site_in_r²SCAN_Å": 0.0, "masses_amu": {"Sb": 121.8, "Mg": 24.3}, "1e20_per_cm3_as_percent_of_the_atoms": 0.092}, "series": ["Defects on Mg's site in MgO, at a charge of +1, as scatterers of heat", "Sb on Mg's site in MgO, at each charge, as a scatterer of heat", "Sb on Mg's site in different crystals, at a charge of +1, as a scatterer of heat"], "method": {"programs": "VASP 6.6.1 for the forces, phono3py 4.13 for three-phonon scattering and the Boltzmann equation, FourPhonon 1.3 for four-phonon scattering, and our own scripts for the sum over the three lowest branches, isotope scattering (by Tamura's formula), relaxations, force constants and T-matrix", "steps": ["The defect's spin and starting structure were taken from a separate search of ours in VASP, among several structures. By that search's energies in r²SCAN, set against HSE06's band edges, this is its stable charge for Fermi levels from 3.04 to 5.98 eV above the valence-band top, in a gap of 6.54 eV.", "It was relaxed in r²SCAN in supercells of 64 and 216 sites, and from r²SCAN's structure in HSE06 and in PBEsol in 64, each at that method's own lattice constants, in a uniform background charge. Since one k-point can distort a defect in the small supercell, r²SCAN relaxed it there with 4 symmetric ones, and the force that one alone then leaves was taken out of the other two methods' relaxations. Its distances and stretching constants are given for the large supercell in r²SCAN, and for the small one in the other two.", "In each of those, force constants were calculated for the guest and its first neighbours, and for any far-moved or spin-bearing atoms and their neighbours, by moves of ±0.02 Å, with symmetry used for equivalent atoms. In r²SCAN's small supercell that was done for the nearest 19 atoms, out to about the second neighbours, and every method takes the outer ones' part from there. HSE06 and PBEsol take the change from the small supercell to the large one from r²SCAN. Further out, to about 8 Å, the change in the force constants comes from the defect's strain and the pure crystal's third-order constants.", "Each phonon's rate of scattering is the T-matrix's, which holds to all orders for one defect in an endless crystal (after Mingo and others, 2010). It's averaged over the defect's orientations, multiplied by the concentration, and added to the phonon's other rates. A rate that is given for a frequency is a weighted mean over the phonons within about 12% of it, each scaled to it as the fourth power (or within about 20% and as the square, for the pure crystal's). So near a sharp resonance it can be far from the rate at that very frequency. Mass and bonds interfere, so their separate parts don't add up to the whole. A resonance here is a frequency at which one scattering channel's phase shift rises through an odd multiple of π/2, where that channel scatters as strongly as it can. It may be sharp or very broad, and is counted only if the shift goes on by at least 0.1π before it falls back. The shifts are found with the crystal's spectrum smoothed over about 0.2% of its highest frequency, so a resonance that needs a sharper feature of that spectrum, such as a flat band's edge, isn't counted. In 200 tests on coarser grids of frequencies and wavevectors, 96% gave the same result within 3%. In the others the lowest resonance moved by up to 60%, or was found on only one grid.", "The pure crystal was relaxed in each method, at 0 K and with no thermal expansion. HSE06's was relaxed in r²SCAN with the hybrid's change in the forces and stress added, as found in a supercell of 64 atoms.", "Its harmonic force constants come from moving each atom by ±0.02 Å, in r²SCAN in a supercell of 216 atoms. HSE06's and PBEsol's are those, plus the method's own difference from r²SCAN in 64 atoms. Each supercell has one k-point, away from Γ, and a cutoff of 420 eV. The dipoles' long-range part has VASP's Born charges in PBEsol, and the electronic permittivity in r²SCAN from our DFT code. It's multiplied by 1.01 in HSE06 and 0.92 in PBEsol, as fitted to their distant force constants.", "Its third- and fourth-order constants were fitted to the forces in small, randomly shaken supercells, in r²SCAN and in PBEsol. HSE06 has no fit of its own. It takes r²SCAN's, with the third order multiplied by 0.98, the ratio of the two methods' cubic forces in one shaken supercell.", "The conductivity is the lattice's alone, with three-phonon, four-phonon and natural isotope scattering, and is a mean over directions unless one is named. Relaxation times were summed over a mesh of 29,791 wavevectors, except in the three lowest branches, which our own script summed over 6,000 distinct ones that crowd towards Γ. There the three- and four-phonon rates are interpolated, with the three-phonon ones near Γ calculated on meshes two and four times as fine. For longer waves than were calculated, both are taken to fall as the square of the frequency. What the full solution of the Boltzmann equation adds to the relaxation times' result was taken from a mesh of 9,261 wavevectors, and the tunnelling between branches was added."], "known_error": "This method missed our pass mark against measurements at 300 K. For 11 impurities that give few free carriers, r²SCAN's added thermal resistivity is typically off by a factor of 1.6, either way, where the mark was 1.5. The worst three are off by 2.5 to 3, and the conductivity itself typically by 22%. Of 21 pairs of their samples that differ clearly, 15 are in the right order. A twelfth impurity gave no result. No oxide is in that check. It's much worse for dopants that give free carriers. For five in Si, 3C-SiC and GaN, the measured added resistivity is typically four times r²SCAN's, and can be far more, probably because the carriers' own scattering is left out. So these values aren't those of a crystal with that many free carriers. The change in the force constants is cut off beyond the nearest atoms, in every method alike. Against r²SCAN's own forces for a frozen sound wave, on ten dopants, that put the bonds' part of the scattering off by about 10% in the middle of the acoustic band, and by a typical factor of 1.5 (2.7 at worst) at the lowest frequencies tested, either way. Against published calculations of 12 defects, r²SCAN's added resistivity is within 40% for nine. For three shallow dopants it's about two to four times smaller than theirs, which we haven't explained."}, "results": {"r²SCAN": {"mean_conductivity_at_300_K_without_free_carriers_W_per_m_K": {"pure": 50.4, "1e17 per cm³": 50.3, "1e18 per cm³": 50.0, "1e19 per cm³": 47.0, "1e20 per cm³": 33.2, "1e21 per cm³": 13.1}, "defects_per_cm3_that_lower_it_by": {"a tenth": 1.6e+19, "half": 2.3e+20}, "with_1e20_defects_per_cm3": {"fall_at_300_K_percent": 34, "added_thermal_resistivity_at_300_K_m_K_per_kW": 10, "conductivity_at_300_K_with_part_of_the_scattering_W_per_m_K": {"the change of mass alone": 40.6, "the change of the bonds alone": 38.0}, "other_conductivities_W_per_m_K": {"at 200 K": {"pure": 81.8, "with_defects": 44.7}, "at 400 K": {"pure": 36.0, "with_defects": 26.3}, "at 600 K": {"pure": 22.3, "with_defects": 18.1}, "with boundaries that limit free paths to 20 nm, at 300 K": {"pure": 19.7, "with_defects": 15.3}, "with boundaries that limit free paths to 100 nm, at 300 K": {"pure": 32.9, "with_defects": 22.4}, "with boundaries that limit free paths to 1000 nm, at 300 K": {"pure": 44.2, "with_defects": 28.5}}, "below_which_half_of_the_heat_is_carried_by_relaxation_times_at_300_K": {"frequency_THz": {"pure": 6.9}, "free_path_nm": {"pure": 33}}, "mean_scattering_rates_of_phonons_at_300_K_per_ns": {"2 THz": {"by_the_defects": 1.9, "by_their_mass_alone": 2.4, "by_their_bonds_alone": 0.15, "in_the_pure_crystal": 55}, "3 THz": {"by_the_defects": 20, "by_their_mass_alone": 32, "by_their_bonds_alone": 1.1, "in_the_pure_crystal": 140}, "4 THz": {"by_the_defects": 310, "by_their_mass_alone": 400, "by_their_bonds_alone": 5.3, "in_the_pure_crystal": 300}, "6 THz": {"by_the_defects": 150, "by_their_mass_alone": 68, "by_their_bonds_alone": 80, "in_the_pure_crystal": 330}, "8 THz": {"by_the_defects": 140, "by_their_mass_alone": 29, "by_their_bonds_alone": 140, "in_the_pure_crystal": 370}, "12 THz": {"by_the_defects": 190, "by_their_mass_alone": 21, "by_their_bonds_alone": 190, "in_the_pure_crystal": 540}}}, "lowest_resonance": {"frequency_THz": 4.3}, "the_guest's_neighbours": [{"to": "6 O", "distance_Å": 2.22, "stretching_constant_eV_per_Å2": 3.6}], "Mg's_neighbours_in_the_pure_crystal": [{"to": "6 O", "distance_Å": 2.1, "stretching_constant_eV_per_Å2": 1.4}], "principal_stiffnesses_against_moving_that_atom_alone_eV_per_Å2": {"Sb": [18.3, 18.3, 18.3], "Mg in the pure crystal": [12.3, 12.3, 12.3]}}, "HSE06": {"mean_conductivity_at_300_K_without_free_carriers_W_per_m_K": {"pure": 51.2, "1e17 per cm³": 51.2, "1e18 per cm³": 50.8, "1e19 per cm³": 47.7, "1e20 per cm³": 33.2, "1e21 per cm³": 13.1}, "defects_per_cm3_that_lower_it_by": {"a tenth": 1.5e+19, "half": 2.2e+20}, "with_1e20_defects_per_cm3": {"fall_at_300_K_percent": 35, "added_thermal_resistivity_at_300_K_m_K_per_kW": 11, "conductivity_at_300_K_with_part_of_the_scattering_W_per_m_K": {"the change of mass alone": 41.1, "the change of the bonds alone": 38.4}, "other_conductivities_W_per_m_K": {"at 200 K": {"pure": 83.3, "with_defects": 44.5}, "at 400 K": {"pure": 36.7, "with_defects": 26.4}, "at 600 K": {"pure": 22.6, "with_defects": 18.2}, "with boundaries that limit free paths to 20 nm, at 300 K": {"pure": 19.8, "with_defects": 15.2}, "with boundaries that limit free paths to 100 nm, at 300 K": {"pure": 33.2, "with_defects": 22.2}, "with boundaries that limit free paths to 1000 nm, at 300 K": {"pure": 44.8, "with_defects": 28.3}}, "below_which_half_of_the_heat_is_carried_by_relaxation_times_at_300_K": {"frequency_THz": {"pure": 6.8}, "free_path_nm": {"pure": 34}}, "mean_scattering_rates_of_phonons_at_300_K_per_ns": {"2 THz": {"by_the_defects": 2.1, "by_their_mass_alone": 2.5, "by_their_bonds_alone": 0.21, "in_the_pure_crystal": 53}, "3 THz": {"by_the_defects": 22, "by_their_mass_alone": 33, "by_their_bonds_alone": 1.6, "in_the_pure_crystal": 130}, "4 THz": {"by_the_defects": 340, "by_their_mass_alone": 400, "by_their_bonds_alone": 7.3, "in_the_pure_crystal": 290}, "6 THz": {"by_the_defects": 200, "by_their_mass_alone": 68, "by_their_bonds_alone": 130, "in_the_pure_crystal": 330}, "8 THz": {"by_the_defects": 150, "by_their_mass_alone": 29, "by_their_bonds_alone": 150, "in_the_pure_crystal": 370}, "12 THz": {"by_the_defects": 190, "by_their_mass_alone": 21, "by_their_bonds_alone": 190, "in_the_pure_crystal": 540}}}, "lowest_resonance": {"frequency_THz": 4.2}, "the_guest's_neighbours": [{"to": "6 O", "distance_Å": 2.2, "stretching_constant_eV_per_Å2": 3.0}], "Mg's_neighbours_in_the_pure_crystal": [{"to": "6 O", "distance_Å": 2.1, "stretching_constant_eV_per_Å2": 1.3}], "principal_stiffnesses_against_moving_that_atom_alone_eV_per_Å2": {"Sb": [18.1, 18.1, 18.1], "Mg in the pure crystal": [12.3, 12.3, 12.3]}}, "PBEsol": {"mean_conductivity_at_300_K_without_free_carriers_W_per_m_K": {"pure": 50.5, "1e17 per cm³": 50.5, "1e18 per cm³": 50.1, "1e19 per cm³": 47.1, "1e20 per cm³": 32.9, "1e21 per cm³": 12.7}, "defects_per_cm3_that_lower_it_by": {"a tenth": 1.6e+19, "half": 2.2e+20}, "with_1e20_defects_per_cm3": {"fall_at_300_K_percent": 35, "added_thermal_resistivity_at_300_K_m_K_per_kW": 11, "conductivity_at_300_K_with_part_of_the_scattering_W_per_m_K": {"the change of mass alone": 40.6, "the change of the bonds alone": 37.7}, "other_conductivities_W_per_m_K": {"at 200 K": {"pure": 81.1, "with_defects": 43.7}, "at 400 K": {"pure": 36.2, "with_defects": 26.1}, "at 600 K": {"pure": 22.3, "with_defects": 18.0}, "with boundaries that limit free paths to 20 nm, at 300 K": {"pure": 20.0, "with_defects": 15.5}, "with boundaries that limit free paths to 100 nm, at 300 K": {"pure": 33.5, "with_defects": 22.6}, "with boundaries that limit free paths to 1000 nm, at 300 K": {"pure": 44.8, "with_defects": 28.5}}, "below_which_half_of_the_heat_is_carried_by_relaxation_times_at_300_K": {"frequency_THz": {"pure": 6.9}, "free_path_nm": {"pure": 30}}, "mean_scattering_rates_of_phonons_at_300_K_per_ns": {"2 THz": {"by_the_defects": 2.3, "by_their_mass_alone": 2.7, "by_their_bonds_alone": 0.2, "in_the_pure_crystal": 55}, "3 THz": {"by_the_defects": 27, "by_their_mass_alone": 39, "by_their_bonds_alone": 1.3, "in_the_pure_crystal": 150}, "4 THz": {"by_the_defects": 370, "by_their_mass_alone": 400, "by_their_bonds_alone": 5.7, "in_the_pure_crystal": 290}, "6 THz": {"by_the_defects": 130, "by_their_mass_alone": 62, "by_their_bonds_alone": 83, "in_the_pure_crystal": 310}, "8 THz": {"by_the_defects": 140, "by_their_mass_alone": 26, "by_their_bonds_alone": 140, "in_the_pure_crystal": 350}, "12 THz": {"by_the_defects": 200, "by_their_mass_alone": 20, "by_their_bonds_alone": 200, "in_the_pure_crystal": 550}}}, "lowest_resonance": {"frequency_THz": 4.1}, "the_guest's_neighbours": [{"to": "6 O", "distance_Å": 2.21, "stretching_constant_eV_per_Å2": 3.7}], "Mg's_neighbours_in_the_pure_crystal": [{"to": "6 O", "distance_Å": 2.1, "stretching_constant_eV_per_Å2": 1.3}], "principal_stiffnesses_against_moving_that_atom_alone_eV_per_Å2": {"Sb": [18.0, 18.0, 18.0], "Mg in the pure crystal": [11.8, 11.8, 11.8]}}}, "agreement": "At 300 K, 1e20 of these defects per cm³ lower the mean conductivity by 34% in r²SCAN, 35% in HSE06 and 35% in PBEsol. So the methods agree closely on the added resistivity, whose largest value is 1.03 times the smallest. Beside that of the Mg that it replaces, the guest's mean stiffness is 48% higher in r²SCAN, 48% higher in HSE06 and 52% higher in PBEsol. In every method the changes of mass and of the bonds scatter about equally. The lowest resonance is at 4.3 THz in r²SCAN, 4.2 THz in HSE06 and 4.1 THz in PBEsol.", "structure": {"host": {"cell_in_Å": {"r²SCAN": {"a": 4.193}, "HSE06": {"a": 4.197}, "PBEsol": {"a": 4.208}}, "sites_in_r²SCAN": [["Mg", "4a", 0.0, 0.0, 0.0], ["O", "4b", 0.5, 0.5, 0.5]], "starting_structure": "a measured one from the Crystallography Open Database"}, "the_guest's_place_in_r²SCAN_as_fractions_of_the_cell": [0.0, 0.0, 0.0], "nearby_atoms_in_r²SCAN_in_Å_from_the_guest_with_x_along_a_and_y_in_the_plane_of_a_and_b": [["Sb", 0.0, 0.0, 0.0], ["O", 0.0, 0.0, 2.22], ["O", 0.0, 2.22, 0.0], ["O", -2.22, 0.0, 0.0], ["O", 2.22, 0.0, 0.0], ["O", 0.0, -2.22, 0.0], ["O", 0.0, 0.0, -2.22], ["Mg", 2.16, 2.16, 0.0], ["Mg", -2.15, -2.16, 0.0], ["Mg", -2.16, 0.0, -2.16], ["Mg", 0.0, 2.16, -2.16], ["Mg", 2.15, 0.0, 2.16], ["Mg", 0.0, -2.16, 2.16], ["Mg", 2.16, -2.16, 0.0], ["Mg", 0.0, -2.16, -2.16], ["Mg", 2.16, 0.0, -2.15], ["Mg", -2.15, 2.16, 0.0], ["Mg", -2.15, 0.0, 2.16], ["Mg", 0.0, 2.16, 2.16]]}, "notes": {"on all the methods": ["These values are for this defect alone, spread at random, with no clusters or precipitates. The higher concentrations may be far more than the crystal can dissolve.", "A charged defect comes with free carriers or with other defects that balance its charge, and their own scattering is left out, as is any heat that carriers conduct. For a shallow dopant, the free carriers can scatter more than the dopant does.", "The charge's pull on the ions is included only within the supercell. In 16 tests in r²SCAN, carrying it on to 11 Å by Coulomb's law typically raised the added resistivity by about 10% (from −4 to +21%), so it's probably a little low here, unless other charges screen that pull. The rates at the lowest frequencies typically rose by half, and at most nearly threefold, while some others fell. In 56 more tests it moved the lowest resonance by over 10% in about a tenth, and at most by a factor of two.", "Spin–orbit coupling is left out.", "In r²SCAN, the added resistivity at 1e20 per cm³ changes by 0.82% without the finest mesh of wavevectors, by relaxation times, and by 0.52% if the second neighbours' own force constants come from the strain alone.", "The pure crystal's own force constants and scattering rates were calculated once beforehand, in 138 core-hours, which the runs below leave out.", "VASP prints its BRMIX warning once in a charged cell's first, rough run, since that starts from neutral atoms' density. That one is harmless."]}, "run_times": ["r²SCAN relaxation in VASP, 3 runs (64 to 216 atoms): 333 to 1,605 s each on 32 vCPUs (AMD EPYC, Intel Xeon).", "r²SCAN relaxation in VASP (64 atoms): 52 s on 16 vCPUs (AMD EPYC).", "r²SCAN force constants in VASP (64 atoms): 637 s on 16 vCPUs (AMD EPYC).", "the change in the force constants, and the supercell's stability, 4 runs: 2 s each on 4 vCPUs (AMD EPYC, Intel Xeon).", "r²SCAN force constants in VASP (216 atoms): 2,323 s on 32 vCPUs (AMD EPYC).", "the T-matrix, and the Boltzmann equation in phono3py, 3 runs: 269 to 288 s each on 16 vCPUs (AMD EPYC).", "the scattering's phase shifts, for any resonances, 3 runs: 60 to 76 s each on 16 vCPUs (AMD EPYC, Intel Xeon).", "HSE06 relaxation in VASP (64 atoms): 236 s on 16 vCPUs (AMD EPYC).", "HSE06 force constants in VASP (64 atoms): 921 s on 16 vCPUs (Intel Xeon).", "PBEsol relaxation in VASP (64 atoms): 53 s on 16 vCPUs (AMD EPYC).", "PBEsol force constants in VASP (64 atoms): 136 s on 16 vCPUs (AMD EPYC)."]}